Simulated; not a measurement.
{"formula": "SrTa4S8", "space_group": "C2/m", "property": "effective masses", "method": {"name": "r²SCAN without spin–orbit coupling or phonons, as the bare bands' conductivity masses, averaged over each edge's carriers at 300 K", "program": "The DFT code and BoltzTraP2 26.3.1", "known_error": "Our tests don't cover masses that fail their checks, or that are from a gap under 0.1 eV."}, "notes": ["Carrier masses, by BoltzTraP2 on the DFT code's bands in r²SCAN without spin–orbit coupling, whose gap is 0.07 eV. They are averaged over the carriers in all of a band edge's valleys at 300 K, with one relaxation time. Below, k is in the reciprocal axes of the conventional cell. The figures in these notes are only a guide, and aren't given as values.", "The remaining notes are on the crystal's structure and ground state.", "r²SCAN can choose the wrong magnetic order, or give one to a crystal that really has none."], "caution": "Some of these results are doubtful; see the notes after them.", "structure": {"cell": {"a": 11.838, "b": 6.907, "c": 9.048, "beta": 126.44}, "sites": [["Sr", "2a", 0, 0, 0], ["Ta", "4h", 0, 0.2929, 0.5], ["Ta", "4i", 0.2765, 0, 0.5081], ["S", "4i", 0.0082, 0, 0.3298], ["S", "4i", 0.4713, 0, 0.2574], ["S", "8j", 0.2393, 0.2535, 0.2949]], "relaxed_in": "r²SCAN", "starting_structure": "a calculated one from the Alexandria database"}, "values": {"electron_mass_mₑ": null, "hole_mass_mₑ": null}, "ground_state": {"method": "r²SCAN", "program": "dft", "energy_above_hull_meV_per_atom": 88, "magnetic_order": "antiferromagnetic"}, "notes_on_the_results": {"notes": ["Electrons, whose edge lies at the zone-boundary point k = (1, 0, −0.5): 0.45 mₑ at 12° from the normal to the bc plane, 0.91 along b and 1.26 at 12° from c, with a harmonic mean of 0.73. Their density-of-states mass, with all bands and valleys, is 0.77 mₑ. At the edge's own wavevector, the next band of its spin lies 0.50 eV higher. Among the states within 0.1 eV of the edge, that vertical distance falls to about 0.38 eV.", "Holes, whose edge lies at the zone-boundary point k = (1, 0, −0.5): 0.74 mₑ at 2° from a, 3.42 along b and 47.3 at 2° from the normal to the ab plane, with a harmonic mean of 1.80. Their density-of-states mass, with all bands and valleys, is 3.32 mₑ. At the edge's own wavevector, the next band of its spin lies 0.42 eV lower. Among the states within 0.1 eV of the edge, that vertical distance falls to about 0.26 eV.", "With a gap under 0.1 eV the masses are unsure, since a slight error in the levels could close it, or change a light mass greatly.", "The remaining notes are on the crystal's structure and ground state.", "Another structure of this formula, one built by analogy with a form of AgTa₄S₈, in space group P-1, lies 49 meV per atom below the crystal.", "In r²SCAN, a gap as narrow as this crystal's is often half the real one, or less."]}, "run_times": {"this_property": ["r²SCAN single point with band energies, 6 runs (13 atoms, 300 k-points, spin-polarised): from 44 s (bands at 55 k-points) to 1.7 min (bands at 320 k-points) on 16 vCPUs, summing to 7.5 min.", "BoltzTraP2, band interpolation and Boltzmann transport (13 atoms, 10 bands, 664 irreducible k-points): 41 s on 4 vCPUs (AMD EPYC).", "Together these used 2.0 vCPU-hours."]}}